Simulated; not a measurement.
{"series": "On α-cristobalite SiO₂(101) with 4.9 F per nm², SiL₄ hands one L to one Si atom, and leaves with one of the surface's halogen atoms", "what_changes": "the ligand L", "about": "These values are gathered from the members' own records, and the series may have further members that aren't given here. A pair of members is compared in the methods that have both. The methods disagree on it if two put it in opposite orders, each by more than any stated margin, and it's otherwise too close to tell if one is within that margin. Signs are counted likewise. A percentage is null where the mean size is within the margin. Agreement between methods doesn't show that they're right.", "quantities": [{"quantity": "the barrier from the lowest earlier minimum on the surface to the saddle, in eV", "methods_and_checks": ["A model of a step in thermal atomic layer etching. Materials and reagents are varied systematically, so this pair needn't be a known or workable etch. A star marks what is bound to the surface. Each gas is the one written molecule, though some would condense or form dimers, as those of Al and Ga do strongly. Plane-wave PAW DFT on slabs in the DFT code, with no zero-point terms. A learned potential proposed the structures, r²SCAN+rVV10 converged them, and any other method is a single point on those. This sort missed our check against the temperatures at which chlorosilanes begin to exchange Cl for F on fluoride powders, which tests only an order. Over 14 cases, the path's highest point over the free reagent in r²SCAN+rVV10 put 16 of 22 like pairs (73%) in the measured order, where the mark was 75% and chance gives 50%. No other reagent or sort of surface was tested. Si(CH₃)₄, which doesn't react, lay above SiCl₄ on 5 of the 5 fluorides that have both values, where the mark was 5 of 6. No single step's measured barrier was found. RPBE has no dispersion term, so can put a state that dispersion binds, as it does a large adsorbed molecule, far too high. The methods' agreement is therefore also counted without it. A value “on a cluster” is a hybrid's on the slab, corrected to the named method on a cluster that is cut from it, and so isn't independent of that hybrid's. A search with twice the effort and another seed led DFT to a highest saddle or a product over 0.1 eV lower in 8 of 28 repeated cases (by up to 1.19 eV), and to another sort of outcome in 3. On bare oxides alone, it found a lower one in 4 of 7. "], "members": [{"member": "CH₃", "note": "F* + Si(CH₃)₄ → CH₃* + SiF(CH₃)₃. Si goes to a terminal F of the same Si atom.", "r²SCAN+rVV10": 2.52, "CCSD(T) on a cluster": 2.76, "HSE06-D3(BJ)": 2.58, "rev-vdW-DF2": 2.45, "RPBE": 2.92, "ωB97M-V": 2.51}, {"member": "Cl", "note": "F* + SiCl₄ → Cl* + SiFCl₃. Si goes to a terminal F of the same Si atom.", "r²SCAN+rVV10": 2.12, "CCSD(T) on a cluster": 2.33, "HSE06-D3(BJ)": 2.14, "rev-vdW-DF2": 2.03, "RPBE": 2.32, "ωB97M-V": 2.14}], "agreement": {"margin": 0.03, "all methods but CCSD(T) on a cluster and RPBE": {"on_each_member's_sign": {"agree": 2, "disagree": 0}, "on_each_pair's_order": {"agree": 1, "disagree": 0}}, "all methods": {"on_each_member's_sign": {"agree": 2, "disagree": 0}, "on_each_pair's_order": {"agree": 1, "disagree": 0}}, "HSE06-D3(BJ) against r²SCAN+rVV10": {"on_each_member's_sign": {"agree": 2, "disagree": 0}, "on_each_pair's_order": {"agree": 1, "disagree": 0}, "mean_difference": 0.04, "mean_absolute_difference_as_percent_of_the_mean_size": 1.7, "mean_absolute_difference_in_changes_between_members_as_percent_of_their_mean_size": 10.0}, "rev-vdW-DF2 against r²SCAN+rVV10": {"on_each_member's_sign": {"agree": 2, "disagree": 0}, "on_each_pair's_order": {"agree": 1, "disagree": 0}, "mean_difference": -0.08, "mean_absolute_difference_as_percent_of_the_mean_size": 3.4, "mean_absolute_difference_in_changes_between_members_as_percent_of_their_mean_size": 5.0}, "ωB97M-V against r²SCAN+rVV10": {"on_each_member's_sign": {"agree": 2, "disagree": 0}, "on_each_pair's_order": {"agree": 1, "disagree": 0}, "mean_difference": 0.005, "mean_absolute_difference_as_percent_of_the_mean_size": 0.6, "mean_absolute_difference_in_changes_between_members_as_percent_of_their_mean_size": 7.5}, "CCSD(T) on a cluster against r²SCAN+rVV10": {"on_each_member's_sign": {"agree": 2, "disagree": 0}, "on_each_pair's_order": {"agree": 1, "disagree": 0}, "mean_difference": 0.225, "mean_absolute_difference_as_percent_of_the_mean_size": 9.7, "mean_absolute_difference_in_changes_between_members_as_percent_of_their_mean_size": 7.5}, "RPBE against r²SCAN+rVV10": {"on_each_member's_sign": {"agree": 2, "disagree": 0}, "on_each_pair's_order": {"agree": 1, "disagree": 0}, "mean_difference": 0.3, "mean_absolute_difference_as_percent_of_the_mean_size": 12.9, "mean_absolute_difference_in_changes_between_members_as_percent_of_their_mean_size": 50.0}}}, {"quantity": "the largest rise on the whole way from the reactants to the products, any desorption included, in eV", "methods_and_checks": ["A model of a step in thermal atomic layer etching. Materials and reagents are varied systematically, so this pair needn't be a known or workable etch. A star marks what is bound to the surface. Each gas is the one written molecule, though some would condense or form dimers, as those of Al and Ga do strongly. Plane-wave PAW DFT on slabs in the DFT code, with no zero-point terms. A learned potential proposed the structures, r²SCAN+rVV10 converged them, and any other method is a single point on those. This sort missed our check against the temperatures at which chlorosilanes begin to exchange Cl for F on fluoride powders, which tests only an order. Over 14 cases, the path's highest point over the free reagent in r²SCAN+rVV10 put 16 of 22 like pairs (73%) in the measured order, where the mark was 75% and chance gives 50%. No other reagent or sort of surface was tested. Si(CH₃)₄, which doesn't react, lay above SiCl₄ on 5 of the 5 fluorides that have both values, where the mark was 5 of 6. No single step's measured barrier was found. RPBE has no dispersion term, so can put a state that dispersion binds, as it does a large adsorbed molecule, far too high. The methods' agreement is therefore also counted without it. A value “on a cluster” is a hybrid's on the slab, corrected to the named method on a cluster that is cut from it, and so isn't independent of that hybrid's. A search with twice the effort and another seed led DFT to a highest saddle or a product over 0.1 eV lower in 8 of 28 repeated cases (by up to 1.19 eV), and to another sort of outcome in 3. On bare oxides alone, it found a lower one in 4 of 7. "], "members": [{"member": "CH₃", "note": "F* + Si(CH₃)₄ → CH₃* + SiF(CH₃)₃. Si goes to a terminal F of the same Si atom.", "r²SCAN+rVV10": 2.52, "CCSD(T) on a cluster": 2.76, "HSE06-D3(BJ)": 2.58, "rev-vdW-DF2": 2.45, "RPBE": 3.16, "ωB97M-V": 2.51}, {"member": "Cl", "note": "F* + SiCl₄ → Cl* + SiFCl₃. Si goes to a terminal F of the same Si atom.", "r²SCAN+rVV10": 2.12, "CCSD(T) on a cluster": 2.33, "HSE06-D3(BJ)": 2.14, "rev-vdW-DF2": 2.03, "RPBE": 2.56, "ωB97M-V": 2.14}], "agreement": {"margin": 0.03, "all methods but CCSD(T) on a cluster and RPBE": {"on_each_member's_sign": {"agree": 2, "disagree": 0}, "on_each_pair's_order": {"agree": 1, "disagree": 0}}, "all methods": {"on_each_member's_sign": {"agree": 2, "disagree": 0}, "on_each_pair's_order": {"agree": 1, "disagree": 0}}, "HSE06-D3(BJ) against r²SCAN+rVV10": {"on_each_member's_sign": {"agree": 2, "disagree": 0}, "on_each_pair's_order": {"agree": 1, "disagree": 0}, "mean_difference": 0.04, "mean_absolute_difference_as_percent_of_the_mean_size": 1.7, "mean_absolute_difference_in_changes_between_members_as_percent_of_their_mean_size": 10.0}, "rev-vdW-DF2 against r²SCAN+rVV10": {"on_each_member's_sign": {"agree": 2, "disagree": 0}, "on_each_pair's_order": {"agree": 1, "disagree": 0}, "mean_difference": -0.08, "mean_absolute_difference_as_percent_of_the_mean_size": 3.4, "mean_absolute_difference_in_changes_between_members_as_percent_of_their_mean_size": 5.0}, "ωB97M-V against r²SCAN+rVV10": {"on_each_member's_sign": {"agree": 2, "disagree": 0}, "on_each_pair's_order": {"agree": 1, "disagree": 0}, "mean_difference": 0.005, "mean_absolute_difference_as_percent_of_the_mean_size": 0.6, "mean_absolute_difference_in_changes_between_members_as_percent_of_their_mean_size": 7.5}, "CCSD(T) on a cluster against r²SCAN+rVV10": {"on_each_member's_sign": {"agree": 2, "disagree": 0}, "on_each_pair's_order": {"agree": 1, "disagree": 0}, "mean_difference": 0.225, "mean_absolute_difference_as_percent_of_the_mean_size": 9.7, "mean_absolute_difference_in_changes_between_members_as_percent_of_their_mean_size": 7.5}, "RPBE against r²SCAN+rVV10": {"on_each_member's_sign": {"agree": 2, "disagree": 0}, "on_each_pair's_order": {"agree": 1, "disagree": 0}, "mean_difference": 0.54, "mean_absolute_difference_as_percent_of_the_mean_size": 23.3, "mean_absolute_difference_in_changes_between_members_as_percent_of_their_mean_size": 50.0}}}, {"quantity": "the saddle's energy from the gas, in eV", "methods_and_checks": ["A model of a step in thermal atomic layer etching. Materials and reagents are varied systematically, so this pair needn't be a known or workable etch. A star marks what is bound to the surface. Each gas is the one written molecule, though some would condense or form dimers, as those of Al and Ga do strongly. Plane-wave PAW DFT on slabs in the DFT code, with no zero-point terms. A learned potential proposed the structures, r²SCAN+rVV10 converged them, and any other method is a single point on those. This sort missed our check against the temperatures at which chlorosilanes begin to exchange Cl for F on fluoride powders, which tests only an order. Over 14 cases, the path's highest point over the free reagent in r²SCAN+rVV10 put 16 of 22 like pairs (73%) in the measured order, where the mark was 75% and chance gives 50%. No other reagent or sort of surface was tested. Si(CH₃)₄, which doesn't react, lay above SiCl₄ on 5 of the 5 fluorides that have both values, where the mark was 5 of 6. No single step's measured barrier was found. RPBE has no dispersion term, so can put a state that dispersion binds, as it does a large adsorbed molecule, far too high. The methods' agreement is therefore also counted without it. A value “on a cluster” is a hybrid's on the slab, corrected to the named method on a cluster that is cut from it, and so isn't independent of that hybrid's. A search with twice the effort and another seed led DFT to a highest saddle or a product over 0.1 eV lower in 8 of 28 repeated cases (by up to 1.19 eV), and to another sort of outcome in 3. On bare oxides alone, it found a lower one in 4 of 7. "], "members": [{"member": "CH₃", "note": "F* + Si(CH₃)₄ → CH₃* + SiF(CH₃)₃. Si goes to a terminal F of the same Si atom.", "r²SCAN+rVV10": 2.17, "CCSD(T) on a cluster": 2.4, "HSE06-D3(BJ)": 2.19, "rev-vdW-DF2": 2.16, "RPBE": 3.16, "ωB97M-V": 2.14}, {"member": "Cl", "note": "F* + SiCl₄ → Cl* + SiFCl₃. Si goes to a terminal F of the same Si atom.", "r²SCAN+rVV10": 1.75, "CCSD(T) on a cluster": 1.96, "HSE06-D3(BJ)": 1.72, "rev-vdW-DF2": 1.74, "RPBE": 2.56, "ωB97M-V": 1.75}], "agreement": {"margin": 0.03, "all methods but CCSD(T) on a cluster and RPBE": {"on_each_member's_sign": {"agree": 2, "disagree": 0}, "on_each_pair's_order": {"agree": 1, "disagree": 0}}, "all methods": {"on_each_member's_sign": {"agree": 2, "disagree": 0}, "on_each_pair's_order": {"agree": 1, "disagree": 0}}, "HSE06-D3(BJ) against r²SCAN+rVV10": {"on_each_member's_sign": {"agree": 2, "disagree": 0}, "on_each_pair's_order": {"agree": 1, "disagree": 0}, "mean_difference": -0.005, "mean_absolute_difference_as_percent_of_the_mean_size": 1.3, "mean_absolute_difference_in_changes_between_members_as_percent_of_their_mean_size": 11.9}, "rev-vdW-DF2 against r²SCAN+rVV10": {"on_each_member's_sign": {"agree": 2, "disagree": 0}, "on_each_pair's_order": {"agree": 1, "disagree": 0}, "mean_difference": -0.01, "mean_absolute_difference_as_percent_of_the_mean_size": 0.5, "mean_absolute_difference_in_changes_between_members_as_percent_of_their_mean_size": 0.0}, "ωB97M-V against r²SCAN+rVV10": {"on_each_member's_sign": {"agree": 2, "disagree": 0}, "on_each_pair's_order": {"agree": 1, "disagree": 0}, "mean_difference": -0.015, "mean_absolute_difference_as_percent_of_the_mean_size": 0.8, "mean_absolute_difference_in_changes_between_members_as_percent_of_their_mean_size": 7.1}, "CCSD(T) on a cluster against r²SCAN+rVV10": {"on_each_member's_sign": {"agree": 2, "disagree": 0}, "on_each_pair's_order": {"agree": 1, "disagree": 0}, "mean_difference": 0.22, "mean_absolute_difference_as_percent_of_the_mean_size": 11.2, "mean_absolute_difference_in_changes_between_members_as_percent_of_their_mean_size": 4.8}, "RPBE against r²SCAN+rVV10": {"on_each_member's_sign": {"agree": 2, "disagree": 0}, "on_each_pair's_order": {"agree": 1, "disagree": 0}, "mean_difference": 0.9, "mean_absolute_difference_as_percent_of_the_mean_size": 45.9, "mean_absolute_difference_in_changes_between_members_as_percent_of_their_mean_size": 42.9}}}, {"quantity": "the adsorption energy, in eV", "methods_and_checks": ["A model of a step in thermal atomic layer etching. Materials and reagents are varied systematically, so this pair needn't be a known or workable etch. A star marks what is bound to the surface. Each gas is the one written molecule, though some would condense or form dimers, as those of Al and Ga do strongly. Plane-wave PAW DFT on slabs in the DFT code, with no zero-point terms. A learned potential proposed the structures, r²SCAN+rVV10 converged them, and any other method is a single point on those. This sort missed our check against the temperatures at which chlorosilanes begin to exchange Cl for F on fluoride powders, which tests only an order. Over 14 cases, the path's highest point over the free reagent in r²SCAN+rVV10 put 16 of 22 like pairs (73%) in the measured order, where the mark was 75% and chance gives 50%. No other reagent or sort of surface was tested. Si(CH₃)₄, which doesn't react, lay above SiCl₄ on 5 of the 5 fluorides that have both values, where the mark was 5 of 6. No single step's measured barrier was found. RPBE has no dispersion term, so can put a state that dispersion binds, as it does a large adsorbed molecule, far too high. The methods' agreement is therefore also counted without it. A value “on a cluster” is a hybrid's on the slab, corrected to the named method on a cluster that is cut from it, and so isn't independent of that hybrid's. A search with twice the effort and another seed led DFT to a highest saddle or a product over 0.1 eV lower in 8 of 28 repeated cases (by up to 1.19 eV), and to another sort of outcome in 3. On bare oxides alone, it found a lower one in 4 of 7. "], "members": [{"member": "CH₃", "note": "F* + Si(CH₃)₄ → CH₃* + SiF(CH₃)₃.", "r²SCAN+rVV10": -0.35, "CCSD(T) on a cluster": -0.36, "HSE06-D3(BJ)": -0.4, "rev-vdW-DF2": -0.29, "RPBE": 0.23, "ωB97M-V": -0.37}, {"member": "Cl", "note": "F* + SiCl₄ → Cl* + SiFCl₃.", "r²SCAN+rVV10": -0.37, "CCSD(T) on a cluster": -0.37, "HSE06-D3(BJ)": -0.42, "rev-vdW-DF2": -0.3, "RPBE": 0.25, "ωB97M-V": -0.39}], "agreement": {"margin": 0.03, "all methods but CCSD(T) on a cluster and RPBE": {"on_each_member's_sign": {"agree": 2, "disagree": 0}, "on_each_pair's_order": {"agree": 0, "disagree": 0, "too_close_to_tell": 1}}, "all methods": {"on_each_member's_sign": {"agree": 0, "disagree": 2}, "on_each_pair's_order": {"agree": 0, "disagree": 0, "too_close_to_tell": 1}}, "HSE06-D3(BJ) against r²SCAN+rVV10": {"on_each_member's_sign": {"agree": 2, "disagree": 0}, "on_each_pair's_order": {"agree": 0, "disagree": 0, "too_close_to_tell": 1}, "mean_difference": -0.05, "mean_absolute_difference_as_percent_of_the_mean_size": 13.9, "mean_absolute_difference_in_changes_between_members_as_percent_of_their_mean_size": null}, "rev-vdW-DF2 against r²SCAN+rVV10": {"on_each_member's_sign": {"agree": 2, "disagree": 0}, "on_each_pair's_order": {"agree": 0, "disagree": 0, "too_close_to_tell": 1}, "mean_difference": 0.065, "mean_absolute_difference_as_percent_of_the_mean_size": 18.1, "mean_absolute_difference_in_changes_between_members_as_percent_of_their_mean_size": null}, "ωB97M-V against r²SCAN+rVV10": {"on_each_member's_sign": {"agree": 2, "disagree": 0}, "on_each_pair's_order": {"agree": 0, "disagree": 0, "too_close_to_tell": 1}, "mean_difference": -0.02, "mean_absolute_difference_as_percent_of_the_mean_size": 5.6, "mean_absolute_difference_in_changes_between_members_as_percent_of_their_mean_size": null}, "CCSD(T) on a cluster against r²SCAN+rVV10": {"on_each_member's_sign": {"agree": 2, "disagree": 0}, "on_each_pair's_order": {"agree": 0, "disagree": 0, "too_close_to_tell": 1}, "mean_difference": -0.005, "mean_absolute_difference_as_percent_of_the_mean_size": 1.4, "mean_absolute_difference_in_changes_between_members_as_percent_of_their_mean_size": null}, "RPBE against r²SCAN+rVV10": {"on_each_member's_sign": {"agree": 0, "disagree": 2}, "on_each_pair's_order": {"agree": 0, "disagree": 0, "too_close_to_tell": 1}, "mean_difference": 0.6, "mean_absolute_difference_as_percent_of_the_mean_size": 166.7, "mean_absolute_difference_in_changes_between_members_as_percent_of_their_mean_size": null}}}, {"quantity": "the reaction energy, in eV", "methods_and_checks": ["A model of a step in thermal atomic layer etching. Materials and reagents are varied systematically, so this pair needn't be a known or workable etch. A star marks what is bound to the surface. Each gas is the one written molecule, though some would condense or form dimers, as those of Al and Ga do strongly. Plane-wave PAW DFT on slabs in the DFT code, with no zero-point terms. A learned potential proposed the structures, r²SCAN+rVV10 converged them, and any other method is a single point on those. This sort missed our check against the temperatures at which chlorosilanes begin to exchange Cl for F on fluoride powders, which tests only an order. Over 14 cases, the path's highest point over the free reagent in r²SCAN+rVV10 put 16 of 22 like pairs (73%) in the measured order, where the mark was 75% and chance gives 50%. No other reagent or sort of surface was tested. Si(CH₃)₄, which doesn't react, lay above SiCl₄ on 5 of the 5 fluorides that have both values, where the mark was 5 of 6. No single step's measured barrier was found. RPBE has no dispersion term, so can put a state that dispersion binds, as it does a large adsorbed molecule, far too high. The methods' agreement is therefore also counted without it. A value “on a cluster” is a hybrid's on the slab, corrected to the named method on a cluster that is cut from it, and so isn't independent of that hybrid's. A search with twice the effort and another seed led DFT to a highest saddle or a product over 0.1 eV lower in 8 of 28 repeated cases (by up to 1.19 eV), and to another sort of outcome in 3. On bare oxides alone, it found a lower one in 4 of 7. "], "members": [{"member": "CH₃", "note": "F* + Si(CH₃)₄ → CH₃* + SiF(CH₃)₃.", "r²SCAN+rVV10": -0.27, "CCSD(T) on a cluster": -0.23, "HSE06-D3(BJ)": -0.28, "rev-vdW-DF2": -0.3, "RPBE": -0.23, "ωB97M-V": -0.3}, {"member": "Cl", "note": "F* + SiCl₄ → Cl* + SiFCl₃.", "r²SCAN+rVV10": 0.0, "CCSD(T) on a cluster": 0.0, "HSE06-D3(BJ)": -0.02, "rev-vdW-DF2": 0.0, "RPBE": 0.06, "ωB97M-V": -0.02}], "agreement": {"margin": 0.03, "all methods but CCSD(T) on a cluster and RPBE": {"on_each_member's_sign": {"agree": 1, "disagree": 0, "too_close_to_tell": 1}, "on_each_pair's_order": {"agree": 1, "disagree": 0}}, "all methods": {"on_each_member's_sign": {"agree": 1, "disagree": 0, "too_close_to_tell": 1}, "on_each_pair's_order": {"agree": 1, "disagree": 0}}, "HSE06-D3(BJ) against r²SCAN+rVV10": {"on_each_member's_sign": {"agree": 1, "disagree": 0, "too_close_to_tell": 1}, "on_each_pair's_order": {"agree": 1, "disagree": 0}, "mean_difference": -0.015, "mean_absolute_difference_as_percent_of_the_mean_size": 11.1, "mean_absolute_difference_in_changes_between_members_as_percent_of_their_mean_size": 3.7}, "rev-vdW-DF2 against r²SCAN+rVV10": {"on_each_member's_sign": {"agree": 1, "disagree": 0, "too_close_to_tell": 1}, "on_each_pair's_order": {"agree": 1, "disagree": 0}, "mean_difference": -0.015, "mean_absolute_difference_as_percent_of_the_mean_size": 11.1, "mean_absolute_difference_in_changes_between_members_as_percent_of_their_mean_size": 11.1}, "ωB97M-V against r²SCAN+rVV10": {"on_each_member's_sign": {"agree": 1, "disagree": 0, "too_close_to_tell": 1}, "on_each_pair's_order": {"agree": 1, "disagree": 0}, "mean_difference": -0.025, "mean_absolute_difference_as_percent_of_the_mean_size": 18.5, "mean_absolute_difference_in_changes_between_members_as_percent_of_their_mean_size": 3.7}, "CCSD(T) on a cluster against r²SCAN+rVV10": {"on_each_member's_sign": {"agree": 1, "disagree": 0, "too_close_to_tell": 1}, "on_each_pair's_order": {"agree": 1, "disagree": 0}, "mean_difference": 0.02, "mean_absolute_difference_as_percent_of_the_mean_size": 14.8, "mean_absolute_difference_in_changes_between_members_as_percent_of_their_mean_size": 14.8}, "RPBE against r²SCAN+rVV10": {"on_each_member's_sign": {"agree": 1, "disagree": 0, "too_close_to_tell": 1}, "on_each_pair's_order": {"agree": 1, "disagree": 0}, "mean_difference": 0.05, "mean_absolute_difference_as_percent_of_the_mean_size": 37.0, "mean_absolute_difference_in_changes_between_members_as_percent_of_their_mean_size": 7.4}}}]}